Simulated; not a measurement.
{"formula": "AgInSe2", "space_group": "I-42d", "property": "point defect", "of": {"defect": "In on Se's site"}, "method": {"name": "HSE06 supercell at one k-point, with the atoms held where r²SCAN+rVV10 left them after a search in PBEsol, and corrected for its size", "program": "VASP 6.6.1, with our DFT code for the band gap and the permittivities, and pydefect 0.10.1 for the correction", "known_error": "This sort of defect wasn't checked systematically, but donors' levels deeper than 0.1 eV were 0.3 eV from measured ones on average, and anion vacancies' 0.5 eV."}, "notes": ["The remaining notes are on the crystal's structure and ground state.", "r²SCAN+rVV10 puts Cu's and Ag's filled d levels too high, so such a compound's gap is typically 0.6 to 1.1 eV too narrow, and can close."], "caution": "Some of these results are doubtful; see the notes after them.", "structure": {"cell": {"a": 6.117, "c": 11.803}, "sites": [["Ag", "4a", 0, 0, 0], ["In", "4b", 0, 0, 0.5], ["Se", "8d", 0.2555, 0.25, 0.125]], "relaxed_in": "r²SCAN+rVV10", "starting_structure": "a measured one from the Crystallography Open Database"}, "values": {"host_band_gap_eV": 0.93, "stable_charges": [3, 1, 0], "further_charges_may_be_stable": true, "transition_levels": [{"charges": "+3/+1", "above_valence_band_eV": 0.16, "below_conduction_band_eV": 0.77}, {"charges": "+1/0", "above_valence_band_eV": 0.9, "below_conduction_band_eV": 0.03}]}, "ground_state": {"method": "r²SCAN+rVV10", "program": "our DFT code", "energy_above_hull_meV_per_atom": 0, "magnetic_order": "none"}, "notes_on_the_results": {"notes": ["Charges from +3 to −3 were calculated, in a supercell of 48 atoms whose images lie 11.3 Å apart. There, at one mean-value k-point, away from Γ, VASP relaxed 20 defect structures with PBEsol, and then, with r²SCAN+rVV10, the best at each charge that the defect held. A relaxation stops, often at its first step in the second functional, once it is predicted to gain under 4 meV more in the first or 8 meV in the second, and that gain is counted. One that runs out of steps may have up to 50 meV left. The size correction (after Kumagai and Oba) uses a static permittivity of 10.5 to 11.1 by axis, from our DFT code's perturbation theory with r²SCAN. That functional gives this crystal a direct gap of only 0.41 eV, so the permittivity is a rough one, from a coarse k-mesh that avoids the points of high symmetry.", "VASP then ran HSE06 on five of the defect's structures and on the perfect cell, with the atoms held. Those are the states that were stable in r²SCAN or might become so, and the hybrid hasn't tested any other charge. The valence-band top is the perfect cell's highest level, moved by r²SCAN's step from its k-point to the true top, and the gap of 0.9 eV is HSE06's by our DFT code.", "As the Fermi level rises through the gap, the defect's charge goes from +3 to +1, then 0. (+3/+1) lies 0.16 eV above the valence-band top and 0.77 eV below the conduction-band bottom. It takes more than one electron at once (negative U), and there the charge +2 lies 0.18 eV higher. (+1/0) lies 0.90 eV above the valence-band top and 0.03 eV below the conduction-band bottom. No negative state was found to be stable in the gap (though the crossing (0/−1) lies only 0.36 eV inside the conduction band).", "Counting from the valence-band top, the study from r²SCAN+rVV10's energies, in the same gap, has (+2/+1) at 0.02 eV; (+1/0) at 0.83 eV.", "At a charge of 0, with one unpaired electron, it has 2 Ag at 2.79 to 2.86 Å and 2 In at 2.81 Å, where Se had 2 In at 2.60 Å and 2 Ag at 2.64 Å, and lies 0.6 Å off the site. At a charge of +1, it has 2 In at 2.83 Å and 2 Ag at 2.88 to 2.92 Å, where Se had 2 In at 2.60 Å and 2 Ag at 2.64 Å, and lies 0.3 Å off the site. At a charge of +3, it has 2 Ag at 3.01 to 3.46 Å, 3 Se at 3.10 to 3.20 Å and 1 In at 3.60 Å, where Se had 2 In at 2.60 Å and 2 Ag at 2.64 Å, and lies 1.5 Å off the site, and 2 In atoms have moved 1.2 Å away from the defect's site.", "That near the valence-band top, and at so high a charge, (+3/+1) may not lie in the gap at all, given the error of the correction for the cell's size.", "No charge more positive than +3 was calculated, though it may reach one, so a level may be missing. Only the nearest neighbours are listed, so longer bonds may be left out."]}, "run_times": {"this_property": ["Our DFT code, r²SCAN single point, 2 runs (8 atoms): 8 s (75 k-points) and 14 s (200 k-points) on 4 vCPUs.", "Our DFT code, r²SCAN single point with band energies, 3 runs (8 atoms, 5×5×5 k-mesh): from 10 s (bands at 3 k-points) to 20 s (bands at 70 k-points) on 4 vCPUs (AMD EPYC), summing to 40 s.", "Our DFT code, HSE06 single point, 2 runs (8 atoms, 75 k-points): 35 to 37 s each on 16 vCPUs (AMD EPYC).", "Our DFT code, r²SCAN DFPT permittivity and Born charges with their ground state (8 atoms, 75 k-points): 2.3 min on 16 vCPUs (AMD EPYC).", "Our DFT code, r²SCAN DFPT Γ-point phonons with their ground state (8 atoms, 75 k-points): 11 min on 16 vCPUs (AMD EPYC).", "pydefect, finite-size charge corrections, 25 runs: 2 to 3 s each on 4 vCPUs, summing to 55 s.", "Its runs, timed or not, include those on the perfect crystal, and the semilocal search for the defect's structures."]}}